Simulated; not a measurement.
{"formula": "Sr2CuHfSe5", "space_group": "Cmc2_1", "property": "Bader charges", "method": {"name": "r²SCAN+rVV10, with Bader's analysis of the density", "program": "our DFT code", "known_error": "In our tests on over 100 crystals, our DFT code's and VASP's mean charges of an element differed by 0.01 e in the median, and by about 0.3 e at most, in perchlorates, where our DFT code's match a calculation with all the electrons."}, "notes": ["Sites are numbered by element in the order of the structure's list, and are given only where an element's atoms differ by 0.05 e or more.", "A Bader charge is not an oxidation state: in a salt it's usually smaller, and in an alloy it also counts how the atoms share the space.", "Our own script averages the atoms' charges, and gives any maximum of the density on a bond between two like atoms of a non-metal or metalloid to those atoms.", "Electrons between the atoms, as in an electride, count as an atom's unless the density has a maximum there.", "The values leave out spin–orbit coupling."], "values": {"mean_charges_e": {"Sr": 1.51, "Cu": 0.41, "Hf": 2.1, "Se": -1.1}, "charges_of_unlike_sites_e": {"Se1": -0.8, "Se2": -1.21, "Se3": -1.16, "Se4": -1.29, "Se5": -1.07}, "mean_basin_volumes_Å3": {"Sr": 18.6, "Cu": 13.9, "Hf": 13.4, "Se": 31.3}}, "structure": {"cell": {"a": 3.967, "b": 17.894, "c": 12.468}, "sites": [["Sr", "4a", 0, 0.1182, 0], ["Sr", "4a", 0, 0.1206, 0.3613], ["Cu", "4a", 0, 0.4353, 0.2577], ["Hf", "4a", 0, 0.1963, 0.6714], ["Se", "4a", 0, 0.0456, 0.6569], ["Se", "4a", 0, 0.297, 0.0259], ["Se", "4a", 0, 0.3031, 0.3205], ["Se", "4a", 0, 0.3445, 0.6791], ["Se", "4a", 0, 0.4997, 0.4226]], "relaxed_in": "r²SCAN+rVV10", "starting_structure": "a calculated one from the Alexandria database"}, "ground_state": {"method": "r²SCAN+rVV10", "program": "our DFT code", "energy_above_hull_meV_per_atom": 37, "magnetic_order": "none"}, "run_times": {"this_property": ["Our DFT code, r²SCAN+rVV10 single point with Bader charges (18 atoms, 240 k-points): 66 s on 16 vCPUs (AMD EPYC)."]}}